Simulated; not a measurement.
{"fragment": "TiI", "formula": "TiI", "face": "C54-TiSi₂(131)", "about": "Part of a network of reactions for the thermal atomic layer deposition of TiSi2 on itself. The slab was cut from the crystal at rev-vdW-DF2's lattice (a = 4.805, b = 8.267, c = 8.541 Å), and is 7.5 Å thick, with its lowest 50% of atoms held and Si and Ti outermost. In rev-vdW-DF2 its surface energy is 10% above that of the lowest face that was tried, (111), at chemical potentials midway between those of the film's equilibria with its two neighbouring solids. In rev-vdW-DF2's tests of this slab with Cl, CO and an adatom, a finer k-mesh than the energies' moved an energy of adsorption by up to 0.01 eV (0.8%), a wider cell (where the site was the same) by 0.008 eV (0.5%), and more held layers by 0.01 eV (0.7%), where the percentages are of those energies' mean size. By rev-vdW-DF2's static energies this ending would take up more Si even at the film's Si-poor limit, so a lone fragment here binds to a face that would probably be partly covered. The film is taken to be this form of the crystal, though it may grow in another, or be amorphous.", "method": "Plane-wave PAW DFT. rev-vdW-DF2 made the structures and vibrations, from starts that learned potentials proposed, and r²SCAN+rVV10, optB88-vdW and RPBE are single points on those structures. optB88-vdW is close kin to rev-vdW-DF2, so their agreement shows little, and RPBE has no dispersion, so it binds large fragments too weakly. A star marks what is adsorbed. Each fragment is alone in its cell on a clean face, where a film that grows is crowded and rough. Energies are electronic, with no zero-point energy unless they say so. The slab is Ti24Si48, with its lowest 36 atoms held, in a cell of 1.11 nm² by 22.5 Å, with a dipole correction. Its k-mesh is 2×2 shifted for structures and 3×3 shifted for energies, which are extrapolated from a Gaussian smearing of 0.2 eV. Each energy had a search for lower electronic states. rev-vdW-DF2's also tested for a magnet, and the other methods have spin only where it found one. Free molecules and solids were relaxed in rev-vdW-DF2 too, in cells and meshes of their own, and each method has one cutoff for them and the slab. Atoms count as bonded within 1.22 times the sum of their covalent radii plus 0.1 Å, and hollows of different stacking aren't told apart. Wavenumbers are with the slab held still, so by the reduced mass the stretch of a bond to one of its atoms is too low, by up to about half where that atom is much the lighter.", "search": "The learned potential PET-MAD relaxed 40 starts, which were made by docking it at random sites. It then tried 16 changes to the lowest. Another learned potential relaxed 48 more starts. DFT relaxed 3 of the proposed structures.", "known_errors": ["Against 9 binding energies of H, O and small molecules on Ru, Rh and Ir, derived from measurements, the mean absolute error was 0.33 eV (29% of the mean size) in rev-vdW-DF2, 0.49 (43%) in r²SCAN+rVV10, 0.33 (29%) in optB88-vdW and 0.29 (25%) in RPBE. In rev-vdW-DF2, all of them were too strong. RPBE's error is mostly that of NH₃ and two alkanes, which it binds too weakly or not at all. In rev-vdW-DF2, 7 differences between them of over 0.2 eV (0.61 on average) were 25% off, and 100% had the right sign. So rev-vdW-DF2 missed our pass mark (0.2 eV and 25%, with differences under 50% off and 85% right in sign). Trends between faces are barely tested. No measured case had a halogen, a precursor or a large ligand, or was on Mo or a compound.", "In all 26 whole reactions that were checked against tabulated enthalpies (of metal halides, carbonyls and RuO₄), all four methods put the way from the gaseous precursor to the film too far uphill, by a mean 1.6 to 1.9 eV a molecule (47% to 57% of the mean size). Their spread doesn't show this error, and how it's shared among the steps is unknown.", "A random 75 early fragments were searched again, about three times as hard and from another seed. In rev-vdW-DF2 that found a state over 0.1 eV lower (3% of a mean formation energy) in 6 of them, by at most 0.8 eV. The larger ones among them had had about 50 to 65 starts on PET-MAD, where later ones have 112."], "formation_energy_eV": {"reaction": "Ti(solid) + HI(g) → TiI* + 0.5 H2(g)", "rev-vdW-DF2": -2.49, "r²SCAN+rVV10": -2.73, "optB88-vdW": -2.56, "RPBE": -2.08, "range": "0.65 eV, 26% of their mean size (0.24 eV without RPBE)", "signs": "agree"}, "in_rev-vdW-DF2": {"bonded": "Ti to 4 Si and 1 Ti; I to 1 Ti", "bonds_to_the_slab_Å": {"Ti1–Si(s)": [2.35, 2.53, 2.58, 3.02], "Ti1–Ti(s)": [2.89], "I2–Ti(s)": [2.85]}, "own_bonds_Å": {"Ti1–I2": 2.82}, "bader_charge_e": 0.5, "bader_charges_e": {"Ti1": 1.09, "I2": -0.59}, "work_function_eV": {"clean": 4.38, "with_it": 4.4}, "d_band_centre_of_the_bonded_atoms_when_clean_eV": 1.09, "largest_move_of_a_slab_atom_Å": 0.46, "wavenumbers_cm-1": "34 58 94 149 196 275", "poses_and_their_eV_above_it_on_the_structures_mesh": [["Ti to 4 Si and 1 Ti; I to 1 Ti", 0.0], ["Ti to 3 Si and 2 Ti; I to 1 Ti", 0.16]], "structure_Å": "Ti1 0.00 0.00 1.15; I2 0.86 -2.16 2.73; Ti(s) -2.25 0.25 -0.65; Si(s) 0.25 -1.07 -0.92; Si(s) 2.05 0.95 0.01; Si(s) -1.81 -2.17 0.08; Si(s) -0.83 2.21 0.10; Ti(s) 0.83 -3.26 0.10"}, "run_times": ["a search for a fragment's poses with the learned potential PET-MAD (74 atoms): 128 s on 16 vCPUs (AMD EPYC).", "relaxations with a learned potential, and not DFT (74 atoms): 8 s on one shared H100.", "rev-vdW-DF2 relaxation of a slab, 4 runs (72 to 74 atoms): 31 to 148 s each on 16 vCPUs (AMD EPYC, Intel Xeon).", "rev-vdW-DF2 single point on a slab, with a search for lower electronic states, 3 runs (72 to 74 atoms): 17 to 254 s each on 16 vCPUs (AMD EPYC, Intel Xeon).", "r²SCAN+rVV10 single point on a slab, with a search for lower electronic states, 2 runs (72 to 74 atoms): 97 to 106 s each on 16 vCPUs (AMD EPYC).", "optB88-vdW single point on a slab, with a search for lower electronic states, 2 runs (72 to 74 atoms): 41 to 42 s each on 16 vCPUs (AMD EPYC, Intel Xeon).", "RPBE single point on a slab, with a search for lower electronic states, 2 runs (72 to 74 atoms): 34 to 38 s each on 16 vCPUs (Intel Xeon).", "rev-vdW-DF2 force constants of an adsorbate by finite differences in the DFT code (74 atoms): 238 s on 16 vCPUs (Intel Xeon)."]}